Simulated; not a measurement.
{"formula": "TlAgUS3", "space_group": "Cmcm", "property": "Bader charges", "method": {"name": "r²SCAN+rVV10, with Bader's analysis of the density", "program": "our DFT code", "known_error": "In our tests on over 100 crystals, our DFT code's and VASP's mean charges of an element differed by 0.01 e in the median, and by about 0.3 e at most, in perchlorates, where our DFT code's match a calculation with all the electrons."}, "notes": ["A Bader charge is not an oxidation state: in a salt it's usually smaller, and in an alloy it also counts how the atoms share the space.", "Our own script averages the atoms' charges, and gives any maximum of the density on a bond between two like atoms of a non-metal or metalloid to those atoms.", "The values leave out spin–orbit coupling.", "The remaining notes are on the crystal's structure and ground state.", "A partly filled 5f shell has several states in r²SCAN, and a calculation can end in one that is up to 0.1 eV per atom above the lowest, with another gap and another ranking of the magnetic orders.", "The ground state's moments on uranium are the spins alone, without the orbital moments that spin–orbit coupling brings. The real moments on uranium, and their order, may be quite different, or they may vanish.", "r²SCAN puts the filled 5f levels of uranium too high and the empty ones too low, so the real gap may be much wider than r²SCAN's.", "With spin–orbit coupling a gap in r²SCAN+rVV10 is usually too narrow, so it needn't be nearer the real one than the gap without.", "r²SCAN+rVV10 can choose the wrong magnetic order, or give one to a crystal that really has none."], "structure": {"cell": {"a": 4.108, "b": 13.486, "c": 10.555}, "sites": [["Tl", "4c", 0, 0.2665, 0.25], ["Ag", "4c", 0, 0.5635, 0.25], ["U", "4a", 0, 0, 0], ["S", "4c", 0, 0.9428, 0.25], ["S", "8f", 0, 0.3697, 0.5324]], "relaxed_in": "r²SCAN+rVV10", "starting_structure": "a calculated one from the Open Quantum Materials Database"}, "values": {"mean_charges_e": {"Tl": 0.65, "Ag": 0.3, "U": 2.09, "S": -1.01}, "mean_basin_volumes_Å3": {"Tl": 28.9, "Ag": 18.7, "U": 19.4, "S": 26.4}}, "ground_state": {"method": "r²SCAN+rVV10", "program": "our DFT code", "energy_above_hull_meV_per_atom": 0, "magnetic_order": "ferromagnetic"}, "run_times": {"this_property": ["Our DFT code, r²SCAN+rVV10 single point with Bader charges (12 atoms, 192 k-points, spin-polarised): 5.5 min on 16 vCPUs (Intel Xeon)."]}}